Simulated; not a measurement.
{"material": "amorphous Hf₁O₁.₇₁N₀.₁₉ on InGaAs₂", "family": "amorphous insulators on silicon, germanium and other cubic channels", "design": {"channel": "InGaAs2", "host": "Hf", "guest": null, "share": 0.4, "nitrogen": 0.1}, "what": "one periodic stack of amorphous Hf₁O₁.₇₁N₀.₁₉ and InGaAs₂(001), with two interfaces", "formula": "Ga24Hf48In24As40N10O93", "method": "A stack is periodic, with two abrupt interfaces on InGaAs₂(001), and has no native oxide, interlayer, hydrogen or fixed charge. Both of the channel's faces end in Ga and In. The insulator has just enough extra anions to take the electrons of the faces' cut bonds. The channel is an unstrained, ordered cell of eight atoms, and not a random alloy. The insulator was melted and quenched between the faces by the learned potential PET-MAD, with every mass set to 25 u, under restraints that keep the channel whole, its back bonds free of anions, the anions apart and the film unpolarised. Then r²SCAN relaxed it for up to about eight steps at one k-point, with the channel's inner planes held, and lined up the two sides by the potentials at their atoms. The insulator's edges are medians over 6 cells of the glass alone, which PET-MAD quenched and r²SCAN relaxed. They are from PBE0 with 1/ε∞ of exact exchange, in one snapshot of PET-MAD's zero-point and 300 K vibrations. The channel's edges are HSE06's at r²SCAN's lattice, with the valence edge raised as spin–orbit coupling raises r²SCAN's. The code is our DFT code, but for the channel's lattice and spin–orbit shift and the glass's ε∞, which are VASP's.", "check_against_measurements": {"summary": "This method failed its check, against internal photoemission from one group on 12 channels and photoemission from seven groups on silicon. Between channels, a change in the insulator's conduction edge over the channel's valence edge was 0.68 eV off (root mean square), where 0.5 was allowed and predicting no change gives 0.70. A change of insulator was 0.69 eV off for electrons, against 0.64, and 0.87 for holes, against 0.92. Without silica, both were about twice as far off as predicting no change. Against internal photoemission, the conduction edges of insulators other than silica lay 0.5 eV too low on silicon, on average, and 0.5 eV too high on germanium. Barriers for holes were 0.7 eV too high on average, and Al₂O₃'s and HfO₂'s on silicon 0.9 to 2.3 eV too high. Nine of the alloy channels weren't compared, SiGe among them. The channel's gap, which the barrier for electrons subtracts, is unchecked, as are the density, the permittivity and the bonds.", "properties": {}}, "caveats": ["The potential feels no long-range field, and it sets where the ions near the interface end up, and so the interface's dipole. Melting eight pairs again in r²SCAN moved their mean barriers by up to 0.7 eV, and the standard errors leave that out.", "A stack has a gap if r²SCAN gives it over 0.3 eV at its one k-point. The others are averaged in, and the mean is unsound if they are the majority.", "By our own rule, a cell is partly crystallised if its cations' strongest Bragg peak is over half a perfect crystal's. Glassy ones have 0.15 to 0.4 of it, and some lie between.", "The hybrid's gaps of these glasses can miss those of real films by about 2 eV either way. Silica's is 9.9 eV against a measured 8.9 (Afanas'ev and Stesmans, 2000)."], "against_photoemission": "This very pair wasn't compared. In the check's HfO₂ on InGaAs₂, the insulator's conduction edge over the channel's valence edge is within 0.1 eV of one group's measured value, and the barrier for holes is 0.55 eV above what follows from that group's gap of the insulator. Nitrogen moves the valence edge, and this design may miss by another amount.", "this_stack": {"electron_barrier_ev": 3.056, "hole_barrier_ev": 1.721, "r2scan_gap_at_one_k_point_ev": 1.448}, "mean_of_all_stacks": {"electron_barrier_ev": 2.69, "hole_barrier_ev": 2.085, "percent_with_a_gap": 100.0}, "partly_crystallised": false, "strongest_bragg_peak_of_the_cations": 0.197, "mean_atom_of_the_channel_faces": {"bonds_to_insulator_anions": 2.062, "bonds_to_insulator_cations": 0.125, "bonds_along_the_face": 0.0, "share_with_under_four_bonds": 0.125}, "largest_force_left_ev_angstrom": 0.075, "quench_ps": 13.8, "structure_from_learned_potential": {"lattice_angstrom": [[11.782, 0.0, 0.0], [0.0, 11.782, 0.0], [0.0, 0.0, 31.109]], "sites_fractional": [["Ga", 0.0001, 0.0125, 0.4844], ["In", 0.2565, 0.2707, 0.4803], ["Ga", 0.9762, 0.4888, 0.4651], ["In", 0.2113, 0.6839, 0.4749], ["Ga", 0.4816, 0.0149, 0.4692], ["In", 0.7747, 0.2752, 0.4786], ["Ga", 0.5127, 0.5127, 0.4576], ["In", 0.7086, 0.7509, 0.481], ["As", 0.1088, 0.3613, 0.4256], ["As", 0.373, 0.1402, 0.4244], ["As", 0.1191, 0.873, 0.4356], ["As", 0.3737, 0.6262, 0.4197], ["As", 0.6257, 0.3661, 0.4243], ["As", 0.8858, 0.1258, 0.4299], ["As", 0.6028, 0.8817, 0.4266], ["As", 0.8717, 0.64, 0.426], ["Ga", 0.9976, 0.2395, 0.378], ["In", 0.2446, 0.9948, 0.3807], ["Ga", 0.9988, 0.7539, 0.3809], ["In", 0.2411, 0.49, 0.377], ["Ga", 0.5003, 0.2497, 0.3771], ["In", 0.7509, 0.0002, 0.3803], ["Ga", 0.4975, 0.7533, 0.377], ["In", 0.7549, 0.5043, 0.3778], ["As", 0.1151, 0.125, 0.3314], ["As", 0.385, 0.375, 0.3314], ["As", 0.1151, 0.625, 0.3314], ["As", 0.385, 0.875, 0.3314], ["As", 0.6151, 0.125, 0.3314], ["As", 0.885, 0.375, 0.3314], ["As", 0.6151, 0.625, 0.3314], ["As", 0.885, 0.875, 0.3314], ["Ga", 0.0, 0.0, 0.284], ["In", 0.25, 0.25, 0.284], ["Ga", 0.0, 0.5, 0.284], ["In", 0.25, 0.75, 0.284], ["Ga", 0.5, 0.0, 0.284], ["In", 0.75, 0.25, 0.284], ["Ga", 0.5, 0.5, 0.284], ["In", 0.75, 0.75, 0.284], ["As", 0.1151, 0.375, 0.2367], ["As", 0.385, 0.125, 0.2367], ["As", 0.1151, 0.875, 0.2367], ["As", 0.385, 0.625, 0.2367], ["As", 0.6151, 0.375, 0.2367], ["As", 0.885, 0.125, 0.2367], ["As", 0.6151, 0.875, 0.2367], ["As", 0.885, 0.625, 0.2367], ["Ga", 0.0, 0.25, 0.1894], ["In", 0.25, 0.0, 0.1894], ["Ga", 0.0, 0.75, 0.1894], ["In", 0.25, 0.5, 0.1894], ["Ga", 0.5, 0.25, 0.1894], ["In", 0.75, 0.0, 0.1894], ["Ga", 0.5, 0.75, 0.1894], ["In", 0.75, 0.5, 0.1894], ["As", 0.1151, 0.125, 0.142], ["As", 0.385, 0.375, 0.142], ["As", 0.1151, 0.625, 0.142], ["As", 0.385, 0.875, 0.142], ["As", 0.6151, 0.125, 0.142], ["As", 0.885, 0.375, 0.142], ["As", 0.6151, 0.625, 0.142], ["As", 0.885, 0.875, 0.142], ["Ga", 0.0027, 0.0013, 0.094], ["In", 0.2494, 0.2498, 0.0945], ["Ga", 0.9926, 0.503, 0.0963], ["In", 0.2538, 0.7551, 0.0919], ["Ga", 0.5012, 0.9967, 0.0943], ["In", 0.7504, 0.2513, 0.0937], ["Ga", 0.5006, 0.5008, 0.0967], ["In", 0.7526, 0.7505, 0.0928], ["As", 0.0897, 0.3594, 0.0499], ["As", 0.3955, 0.1311, 0.047], ["As", 0.1329, 0.8986, 0.0446], ["As", 0.3937, 0.6199, 0.048], ["As", 0.618, 0.3876, 0.0467], ["As", 0.8786, 0.1181, 0.0469], ["As", 0.612, 0.8728, 0.0433], ["As", 0.9051, 0.6379, 0.0458], ["Ga", 0.993, 0.2264, 0.9958], ["In", 0.2447, 0.0506, 0.9935], ["Ga", 0.0325, 0.7678, 0.9968], ["In", 0.2116, 0.5138, 0.0199], ["Ga", 0.5062, 0.2609, 0.0014], ["In", 0.7645, 0.9762, 0.9971], ["Ga", 0.5177, 0.732, 0.9957], ["In", 0.745, 0.5336, 0.0056], ["N", 0.2169, 0.1376, 0.6205], ["O", 0.9046, 0.278, 0.95], ["O", 0.5067, 0.9972, 0.9348], ["O", 0.8029, 0.5635, 0.6551], ["O", 0.0661, 0.4452, 0.7724], ["Hf", 0.9169, 0.8978, 0.9193], ["Hf", 0.2876, 0.6551, 0.9428], ["O", 0.4497, 0.8128, 0.7244], ["O", 0.2794, 0.0612, 0.7526], ["Hf", 0.9726, 0.5692, 0.6481], ["O", 0.4369, 0.4717, 0.5082], ["O", 0.7958, 0.507, 0.9426], ["O", 0.5482, 0.797, 0.6251], ["Hf", 0.7114, 0.5424, 0.7149], ["O", 0.3964, 0.2733, 0.9577], ["O", 0.6287, 0.1508, 0.7139], ["Hf", 0.4823, 0.5726, 0.8592], ["O", 0.3051, 0.5016, 0.8581], ["Hf", 0.1656, 0.4254, 0.8313], ["O", 0.7743, 0.3218, 0.8855], ["O", 0.5268, 0.2335, 0.5952], ["O", 0.3622, 0.8641, 0.8542], ["O", 0.0122, 0.405, 0.6581], ["O", 0.1937, 0.0746, 0.8409], ["N", 0.8001, 0.0264, 0.933], ["O", 0.8099, 0.3776, 0.7071], ["O", 0.3014, 0.7894, 0.6183], ["Hf", 0.9247, 0.8862, 0.6503], ["Hf", 0.4529, 0.3622, 0.7648], ["Hf", 0.6094, 0.0567, 0.8214], ["Hf", 0.1995, 0.4822, 0.7319], ["O", 0.9137, 0.9105, 0.5187], ["Hf", 0.2091, 0.8126, 0.5666], ["O", 0.3367, 0.6602, 0.6811], ["O", 0.8744, 0.5588, 0.8607], ["Hf", 0.6305, 0.3431, 0.8484], ["Hf", 0.1573, 0.1434, 0.9008], ["O", 0.4344, 0.089, 0.8521], ["O", 0.482, 0.3256, 0.8841], ["O", 0.2312, 0.8816, 0.6882], ["N", 0.4644, 0.0253, 0.5261], ["O", 0.2106, 0.7056, 0.8909], ["O", 0.2205, 0.9822, 0.554], ["O", 0.3986, 0.4938, 0.7257], ["O", 0.56, 0.9578, 0.6882], ["Hf", 0.4593, 0.0944, 0.7247], ["O", 0.2761, 0.3794, 0.783], ["O", 0.9935, 0.7397, 0.6699], ["O", 0.7016, 0.9205, 0.7751], ["Hf", 0.1532, 0.302, 0.6337], ["O", 0.8358, 0.7478, 0.9055], ["O", 0.4223, 0.4933, 0.5936], ["O", 0.4261, 0.5523, 0.9208], ["Hf", 0.4048, 0.5193, 0.6587], ["N", 0.8039, 0.9543, 0.6924], ["O", 0.6658, 0.0255, 0.5985], ["O", 0.0313, 0.1208, 0.5322], ["O", 0.1947, 0.8619, 0.8046], ["O", 0.7521, 0.1291, 0.7951], ["Hf", 0.4213, 0.6584, 0.7481], ["O", 0.6419, 0.6574, 0.9706], ["O", 0.1111, 0.5395, 0.491], ["O", 0.8329, 0.5726, 0.7579], ["Hf", 0.6911, 0.0547, 0.6634], ["Hf", 0.7937, 0.0051, 0.553], ["N", 0.3364, 0.2513, 0.5375], ["O", 0.7181, 0.7292, 0.6929], ["Hf", 0.906, 0.4803, 0.8023], ["N", 0.1103, 0.3752, 0.5711], ["Hf", 0.4637, 0.3555, 0.557], ["Hf", 0.0652, 0.9543, 0.8299], ["O", 0.8353, 0.3657, 0.5892], ["O", 0.9903, 0.8254, 0.8568], ["Hf", 0.078, 0.0441, 0.5952], ["Hf", 0.0109, 0.6652, 0.8873], ["Hf", 0.6986, 0.2497, 0.5854], ["N", 0.7813, 0.1719, 0.5359], ["O", 0.0491, 0.0045, 0.6642], ["O", 0.609, 0.4062, 0.7347], ["O", 0.1497, 0.62, 0.6144], ["O", 0.0038, 0.3758, 0.8509], ["Hf", 0.5404, 0.9092, 0.5665], ["Hf", 0.4022, 0.8779, 0.6613], ["Hf", 0.7207, 0.2733, 0.7501], ["Hf", 0.1726, 0.7333, 0.6635], ["O", 0.0258, 0.028, 0.8907], ["O", 0.9793, 0.9882, 0.7791], ["Hf", 0.6771, 0.6874, 0.6309], ["Hf", 0.2436, 0.7085, 0.8266], ["O", 0.5689, 0.2463, 0.7947], ["Hf", 0.3463, 0.0961, 0.5707], ["Hf", 0.1185, 0.5447, 0.5576], ["O", 0.8183, 0.7885, 0.608], ["Hf", 0.833, 0.0222, 0.7541], ["O", 0.8188, 0.6673, 0.5226], ["O", 0.4098, 0.2492, 0.7214], ["O", 0.2813, 0.6451, 0.5395], ["O", 0.486, 0.0045, 0.7793], ["O", 0.0425, 0.7795, 0.937], ["Hf", 0.9682, 0.2857, 0.5554], ["O", 0.4128, 0.6797, 0.8138], ["Hf", 0.7925, 0.5086, 0.5526], ["O", 0.0877, 0.7323, 0.5286], ["Hf", 0.7507, 0.1874, 0.9264], ["O", 0.0307, 0.5294, 0.9237], ["Hf", 0.9141, 0.4169, 0.9067], ["O", 0.4148, 0.7731, 0.9522], ["O", 0.6401, 0.5076, 0.8742], ["O", 0.6417, 0.3827, 0.5475], ["O", 0.4286, 0.9812, 0.608], ["Hf", 0.9154, 0.2664, 0.675], ["O", 0.1007, 0.5972, 0.8344], ["O", 0.0992, 0.2199, 0.6909], ["O", 0.2481, 0.6239, 0.7664], ["O", 0.6101, 0.2022, 0.9614], ["O", 0.2103, 0.3038, 0.8834], ["N", 0.0665, 0.8547, 0.5997], ["O", 0.5917, 0.6574, 0.7518], ["O", 0.5147, 0.4569, 0.8139], ["O", 0.5842, 0.6233, 0.4917], ["Hf", 0.3294, 0.9972, 0.8119], ["Hf", 0.3425, 0.3958, 0.914], ["Hf", 0.9363, 0.7556, 0.5579], ["O", 0.8654, 0.1768, 0.7268], ["O", 0.6168, 0.9273, 0.859], ["O", 0.4561, 0.7817, 0.5403], ["O", 0.9949, 0.2087, 0.6141], ["O", 0.3632, 0.0444, 0.6772], ["N", 0.8853, 0.4076, 0.5061], ["Hf", 0.476, 0.6194, 0.5449], ["O", 0.2496, 0.4846, 0.9557], ["O", 0.8988, 0.0078, 0.6021], ["Hf", 0.4931, 0.8675, 0.8942], ["O", 0.6321, 0.1647, 0.8764], ["O", 0.1117, 0.5871, 0.6954], ["Hf", 0.1944, 0.0658, 0.6912], ["O", 0.5692, 0.7118, 0.8856], ["O", 0.5696, 0.5652, 0.6648], ["Hf", 0.6274, 0.8283, 0.7298], ["O", 0.2629, 0.4121, 0.6669], ["O", 0.2937, 0.0806, 0.9267], ["O", 0.7739, 0.3717, 0.8018], ["O", 0.9048, 0.8701, 0.9845], ["Hf", 0.4719, 0.1482, 0.9123], ["O", 0.1767, 0.6757, 0.9927], ["O", 0.6408, 0.6021, 0.5754], ["O", 0.1113, 0.1574, 0.9663], ["N", 0.9487, 0.5816, 0.5803], ["O", 0.7694, 0.2028, 0.6437], ["Hf", 0.7141, 0.633, 0.9094], ["O", 0.6856, 0.8832, 0.5307]]}, "structure_after_r2scan": {"lattice_angstrom": [[11.782, 0.0, 0.0], [0.0, 11.782, 0.0], [0.0, 0.0, 31.109]], "sites_fractional": [["Ga", 0.9984, 0.0077, 0.485], ["In", 0.246, 0.2702, 0.482], ["Ga", 0.9726, 0.4847, 0.4653], ["In", 0.208, 0.6781, 0.4764], ["Ga", 0.4774, 0.0141, 0.4694], ["In", 0.7699, 0.272, 0.4792], ["Ga", 0.5086, 0.5112, 0.4583], ["In", 0.7058, 0.7473, 0.4814], ["As", 0.1045, 0.3586, 0.4251], ["As", 0.3697, 0.1429, 0.4251], ["As", 0.1179, 0.8695, 0.436], ["As", 0.371, 0.6262, 0.4205], ["As", 0.6219, 0.365, 0.425], ["As", 0.8842, 0.1236, 0.4302], ["As", 0.5995, 0.8791, 0.427], ["As", 0.8715, 0.64, 0.4271], ["Ga", 0.9942, 0.237, 0.3777], ["In", 0.2442, 0.994, 0.3818], ["Ga", 0.9983, 0.7526, 0.3813], ["In", 0.2402, 0.4886, 0.3776], ["Ga", 0.4986, 0.2485, 0.3774], ["In", 0.7484, 0.9981, 0.3811], ["Ga", 0.4955, 0.7515, 0.3773], ["In", 0.7536, 0.5034, 0.379], ["As", 0.1151, 0.125, 0.3314], ["As", 0.385, 0.375, 0.3314], ["As", 0.1151, 0.625, 0.3314], ["As", 0.385, 0.875, 0.3314], ["As", 0.6151, 0.125, 0.3314], ["As", 0.885, 0.375, 0.3314], ["As", 0.6151, 0.625, 0.3314], ["As", 0.885, 0.875, 0.3314], ["Ga", 0.0, 0.0, 0.284], ["In", 0.25, 0.25, 0.284], ["Ga", 0.0, 0.5, 0.284], ["In", 0.25, 0.75, 0.284], ["Ga", 0.5, 0.0, 0.284], ["In", 0.75, 0.25, 0.284], ["Ga", 0.5, 0.5, 0.284], ["In", 0.75, 0.75, 0.284], ["As", 0.1151, 0.375, 0.2367], ["As", 0.385, 0.125, 0.2367], ["As", 0.1151, 0.875, 0.2367], ["As", 0.385, 0.625, 0.2367], ["As", 0.6151, 0.375, 0.2367], ["As", 0.885, 0.125, 0.2367], ["As", 0.6151, 0.875, 0.2367], ["As", 0.885, 0.625, 0.2367], ["Ga", 0.0, 0.25, 0.1894], ["In", 0.25, 0.0, 0.1894], ["Ga", 0.0, 0.75, 0.1894], ["In", 0.25, 0.5, 0.1894], ["Ga", 0.5, 0.25, 0.1894], ["In", 0.75, 0.0, 0.1894], ["Ga", 0.5, 0.75, 0.1894], ["In", 0.75, 0.5, 0.1894], ["As", 0.1151, 0.125, 0.142], ["As", 0.385, 0.375, 0.142], ["As", 0.1151, 0.625, 0.142], ["As", 0.385, 0.875, 0.142], ["As", 0.6151, 0.125, 0.142], ["As", 0.885, 0.375, 0.142], ["As", 0.6151, 0.625, 0.142], ["As", 0.885, 0.875, 0.142], ["Ga", 0.0029, 0.0008, 0.0939], ["In", 0.2495, 0.2495, 0.0945], ["Ga", 0.9927, 0.502, 0.0959], ["In", 0.2534, 0.7551, 0.0916], ["Ga", 0.5012, 0.9959, 0.0942], ["In", 0.7495, 0.2516, 0.0936], ["Ga", 0.5014, 0.4998, 0.0966], ["In", 0.7521, 0.7511, 0.0927], ["As", 0.088, 0.356, 0.0499], ["As", 0.3949, 0.1301, 0.0474], ["As", 0.1337, 0.8997, 0.0445], ["As", 0.3914, 0.6171, 0.0481], ["As", 0.6179, 0.3876, 0.0464], ["As", 0.8768, 0.1159, 0.0476], ["As", 0.6095, 0.8702, 0.0432], ["As", 0.9053, 0.6387, 0.0461], ["Ga", 0.9911, 0.222, 0.9959], ["In", 0.2449, 0.0521, 0.9933], ["Ga", 0.0327, 0.768, 0.9966], ["In", 0.209, 0.5114, 0.0196], ["Ga", 0.5038, 0.2605, 0.0015], ["In", 0.7632, 0.9734, 0.9973], ["Ga", 0.5151, 0.7269, 0.9956], ["In", 0.7437, 0.5359, 0.0058], ["N", 0.214, 0.1335, 0.6222], ["O", 0.9017, 0.2743, 0.9508], ["O", 0.5061, 0.9953, 0.9356], ["O", 0.7992, 0.56, 0.6564], ["O", 0.0594, 0.4395, 0.7728], ["Hf", 0.9153, 0.8957, 0.9191], ["Hf", 0.2851, 0.6527, 0.9428], ["O", 0.4427, 0.8069, 0.7247], ["O", 0.279, 0.0547, 0.7533], ["Hf", 0.9693, 0.5651, 0.6488], ["O", 0.4326, 0.4692, 0.5085], ["O", 0.7887, 0.5013, 0.9433], ["O", 0.5438, 0.7899, 0.6248], ["Hf", 0.7069, 0.5354, 0.7155], ["O", 0.3924, 0.2714, 0.9585], ["O", 0.6251, 0.1442, 0.715], ["Hf", 0.4793, 0.5694, 0.8587], ["O", 0.2985, 0.4968, 0.8576], ["Hf", 0.1606, 0.4188, 0.8312], ["O", 0.771, 0.3191, 0.8863], ["O", 0.5156, 0.2242, 0.5944], ["O", 0.3646, 0.8632, 0.856], ["O", 0.0061, 0.4002, 0.6587], ["O", 0.192, 0.0696, 0.8416], ["N", 0.7978, 0.0236, 0.9334], ["O", 0.8047, 0.3736, 0.7078], ["O", 0.297, 0.7833, 0.6182], ["Hf", 0.9214, 0.8821, 0.6507], ["Hf", 0.4486, 0.3557, 0.7652], ["Hf", 0.6075, 0.0538, 0.8218], ["Hf", 0.1928, 0.4741, 0.7317], ["O", 0.9101, 0.9054, 0.5178], ["Hf", 0.2063, 0.8096, 0.5664], ["O", 0.3327, 0.6539, 0.6814], ["O", 0.8666, 0.5555, 0.8624], ["Hf", 0.6276, 0.3393, 0.8489], ["Hf", 0.1542, 0.1393, 0.9004], ["O", 0.4326, 0.0888, 0.8521], ["O", 0.4786, 0.3224, 0.885], ["O", 0.2268, 0.8765, 0.6879], ["N", 0.4613, 0.0213, 0.5264], ["O", 0.2074, 0.6988, 0.8908], ["O", 0.2192, 0.98, 0.556], ["O", 0.3936, 0.4877, 0.7264], ["O", 0.5563, 0.9505, 0.6889], ["Hf", 0.4537, 0.0863, 0.7254], ["O", 0.2703, 0.3723, 0.7829], ["O", 0.9896, 0.7359, 0.6702], ["O", 0.6995, 0.9163, 0.7755], ["Hf", 0.1476, 0.2974, 0.6343], ["O", 0.8355, 0.7431, 0.9075], ["O", 0.4192, 0.4887, 0.5944], ["O", 0.4212, 0.5494, 0.9197], ["Hf", 0.4009, 0.5133, 0.6595], ["N", 0.8012, 0.9527, 0.6922], ["O", 0.6629, 0.0255, 0.598], ["O", 0.028, 0.1161, 0.5322], ["O", 0.1933, 0.8559, 0.806], ["O", 0.7507, 0.1251, 0.7958], ["Hf", 0.4152, 0.6527, 0.7484], ["O", 0.6403, 0.6556, 0.9704], ["O", 0.1075, 0.5338, 0.4916], ["O", 0.8255, 0.5688, 0.7595], ["Hf", 0.6854, 0.0496, 0.6642], ["Hf", 0.7912, 0.0, 0.5529], ["N", 0.331, 0.2479, 0.5379], ["O", 0.7106, 0.7263, 0.6938], ["Hf", 0.9013, 0.4776, 0.8034], ["N", 0.1046, 0.369, 0.5711], ["Hf", 0.4591, 0.3517, 0.5569], ["Hf", 0.0635, 0.9491, 0.83], ["O", 0.828, 0.3586, 0.5889], ["O", 0.9871, 0.8214, 0.857], ["Hf", 0.076, 0.0387, 0.5957], ["Hf", 0.0063, 0.6624, 0.8885], ["Hf", 0.691, 0.2404, 0.5855], ["N", 0.7798, 0.1669, 0.5362], ["O", 0.046, 0.0005, 0.664], ["O", 0.6042, 0.4003, 0.7354], ["O", 0.1429, 0.6121, 0.6155], ["O", 0.9985, 0.3729, 0.8522], ["Hf", 0.5374, 0.9032, 0.5664], ["Hf", 0.3981, 0.8721, 0.6613], ["Hf", 0.7171, 0.2679, 0.7509], ["Hf", 0.1686, 0.7276, 0.6637], ["O", 0.0229, 0.0246, 0.8904], ["O", 0.9765, 0.983, 0.7794], ["Hf", 0.6747, 0.6827, 0.632], ["Hf", 0.2352, 0.6987, 0.8261], ["O", 0.5663, 0.2412, 0.7955], ["Hf", 0.347, 0.0961, 0.5728], ["Hf", 0.1148, 0.5387, 0.5584], ["O", 0.8144, 0.7838, 0.6083], ["Hf", 0.8301, 0.0179, 0.7545], ["O", 0.8156, 0.662, 0.5228], ["O", 0.4073, 0.2422, 0.722], ["O", 0.2779, 0.6408, 0.5402], ["O", 0.4845, 0.9972, 0.7802], ["O", 0.0431, 0.7805, 0.937], ["Hf", 0.9621, 0.2791, 0.5558], ["O", 0.4053, 0.6754, 0.8141], ["Hf", 0.7896, 0.5042, 0.5532], ["O", 0.0839, 0.728, 0.5285], ["Hf", 0.7471, 0.1841, 0.927], ["O", 0.0222, 0.5291, 0.9262], ["Hf", 0.9096, 0.413, 0.9078], ["O", 0.4136, 0.7695, 0.9521], ["O", 0.6362, 0.5031, 0.8738], ["O", 0.6347, 0.3719, 0.5468], ["O", 0.4279, 0.9761, 0.6083], ["Hf", 0.9097, 0.2615, 0.6752], ["O", 0.0919, 0.5912, 0.8347], ["O", 0.0941, 0.2157, 0.6914], ["O", 0.2411, 0.6158, 0.7666], ["O", 0.6081, 0.2008, 0.9623], ["O", 0.2062, 0.2992, 0.8834], ["N", 0.0638, 0.8488, 0.5997], ["O", 0.5848, 0.6532, 0.7532], ["O", 0.5088, 0.4511, 0.8143], ["O", 0.5821, 0.6194, 0.4925], ["Hf", 0.3288, 0.9923, 0.8133], ["Hf", 0.3379, 0.3922, 0.9136], ["Hf", 0.9331, 0.7507, 0.5578], ["O", 0.8615, 0.1732, 0.7274], ["O", 0.6171, 0.9258, 0.86], ["O", 0.4531, 0.7769, 0.5399], ["O", 0.9907, 0.2035, 0.6144], ["O", 0.3597, 0.0381, 0.6773], ["N", 0.8808, 0.4032, 0.506], ["Hf", 0.4738, 0.6153, 0.5458], ["O", 0.2471, 0.4821, 0.9559], ["O", 0.8973, 0.0007, 0.6014], ["Hf", 0.4944, 0.8642, 0.8952], ["O", 0.6298, 0.1617, 0.877], ["O", 0.1069, 0.5821, 0.6962], ["Hf", 0.1908, 0.0615, 0.6914], ["O", 0.569, 0.7075, 0.8849], ["O", 0.5655, 0.5598, 0.6661], ["Hf", 0.6204, 0.8226, 0.7317], ["O", 0.2573, 0.4068, 0.6675], ["O", 0.2918, 0.0791, 0.9267], ["O", 0.7702, 0.3674, 0.8025], ["O", 0.9053, 0.8706, 0.9849], ["Hf", 0.4692, 0.1453, 0.9128], ["O", 0.1745, 0.6741, 0.9928], ["O", 0.6386, 0.5952, 0.5764], ["O", 0.1091, 0.1534, 0.9666], ["N", 0.9443, 0.5758, 0.5805], ["O", 0.7622, 0.1992, 0.6442], ["Hf", 0.7131, 0.6275, 0.9083], ["O", 0.6827, 0.878, 0.5311]]}, "definitions": "The barrier for holes is the channel's valence edge less the insulator's, and that for electrons is the insulator's conduction edge less the channel's. By our own rule, the glass's valence edge passes over one filled level for every 20 anions, which in oxides usually puts it 0.2 to 0.7 eV under the highest, and with nitrogen can put it further. Its conduction edge passes over up to as many empty levels that are spread over fewer than ten atoms.", "run_times": ["r²SCAN and HSE06 on the channel's crystal in our DFT code (8 atoms): 279 s on 16 vCPUs (AMD EPYC).", "melt, quench and vibrations of the glass with PET-MAD, 6 runs (99 atoms): 1,754 to 2,446 s each on 4 vCPUs (AMD EPYC).", "r²SCAN relaxation of the glass in our DFT code, 6 runs (99 atoms): 129 to 827 s each on 16 vCPUs (AMD EPYC, Intel Xeon).", "levels of the glass in our DFT code, once with HSE06 and twice with dielectric-dependent PBE0, 6 runs (99 atoms): 423 to 873 s each on 16 vCPUs (AMD EPYC, Intel Xeon).", "melt and quench of the insulator on the channel with PET-MAD, 10 runs (239 atoms): 959 to 1,189 s each on 16 vCPUs (AMD EPYC, Intel Xeon).", "r²SCAN relaxation of the stack in our DFT code, 10 runs (239 atoms): 386 to 978 s each on 16 vCPUs (AMD EPYC, Intel Xeon)."]}